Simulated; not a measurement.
{"formula": "Zn2SnSe4", "space_group": "P-42m", "property": "relaxed structure and formation energy", "method": {"name": "r²SCAN+rVV10", "program": "dft"}, "notes": ["A learned potential took the relaxation's first steps, and DFT finished it. No distortion of lower symmetry was looked for, except any that an order of spins or orbitals brings, so the crystal may be unstable against one.", "The values with spin–orbit coupling rest on a further run, with no atom moved. All the others leave it out.", "The hull is built from a list of measured and predicted phases of these elements, in the same method. Most of those were relaxed by a learned potential and then loosely by DFT, which in a few left the potential's cell as it was.", "The formation energy is relative to hcp Zn, grey Sn and trigonal Se."], "caution": "Some of these results are doubtful; see the notes after them.", "structure": {"cell": {"a": 5.621, "c": 5.546}, "sites": [["Zn", "2e", 0.5, 0, 0], ["Sn", "1b", 0.5, 0.5, 0.5], ["Se", "4n", 0.2271, 0.2271, 0.2582]], "relaxed_in": "r²SCAN+rVV10", "before_relaxation": {"source": "a calculated one from the Alexandria database", "space_group": "P-42m", "cell": {"a": 5.723, "c": 5.634}, "sites": [["Zn", "2e", 0.5, 0, 0], ["Sn", "1b", 0.5, 0.5, 0.5], ["Se", "4n", 0.228, 0.228, 0.2581]]}}, "values": {"formation_energy_eV_per_atom": -0.633, "energy_above_hull_meV_per_atom": 30, "cohesive_energy_eV_per_atom": 3.15, "band_gap_eV": 0.84, "gap_is_direct": true, "least_direct_gap_eV": 0.84, "density_g_per_cm3": 5.36, "volume_Å3_per_atom": 25.03, "magnetic_order": "none", "formation_energy_with_spin_orbit_eV_per_atom": -0.631, "band_gap_with_spin_orbit_eV": 0.78, "least_direct_gap_with_spin_orbit_eV": 0.78, "dimensions_of_bonding": 3, "is_polar": false, "nearest_neighbours_Å": {"Zn–Se": 2.46, "Sn–Se": 2.55}, "neighbours": {"Zn": "4 Se at 2.46 Å [ZnSe₄ tetrahedron, angles 103 to 117°]", "Sn": "4 Se at 2.55 Å [SnSe₄ tetrahedron, angles 106 to 117°]", "Se": "2 Zn at 2.46 Å and 1 Sn at 2.55 Å"}, "shortest_distances_of_other_pairs_Å": {"Zn–Sn": 3.95, "Zn–Zn": 3.97}, "lowest_mixture_of_other_formulas": [{"formula": "ZnSe", "space_group": "F-43m", "share_of_atoms": 0.571, "formation_energy_eV_per_atom": -0.828, "structure_is_from": "the Materials Project"}, {"formula": "SnSe2", "space_group": "P-3m1", "share_of_atoms": 0.429, "formation_energy_eV_per_atom": -0.443, "structure_is_from": "the Materials Project"}], "energy_above_that_mixture_meV_per_atom": 30}, "notes_on_the_results": {"notes": ["Through its 4 Se, Zn shares corners with 4 Zn (Zn–Se–Zn 108°) and 4 Sn. Through its 4 Se, Sn shares corners with 8 Zn.", "Another structure of this formula, one built by analogy in space group I-42m, lies 5 meV per atom below the crystal. That structure has a formation energy of −0.638 eV per atom and 25.2 Å³ per atom, and is listed with 7 atoms in its primitive cell. On its own mesh of k-points, that structure's gap is 1.4 eV in r²SCAN+rVV10.", "No moments survive from a start with parallel spins.", "The band gap is direct, at Γ.", "At its size, the gap in r²SCAN+rVV10 is typically 20 to 40% too narrow, by our tests, and can be under half the real one."], "on_the_method": {"known_error": "On compounds with a large volume per atom in our tests, it missed measured formation enthalpies by 0.06 eV per atom and volumes by 1.7% on average. Its competing phases and elements may have used any of our builds. Put on one zero, their energies agreed within 0.13 meV per atom in nine of ten, but about one magnetic run in fifty ended in another state."}}, "run_times": {"relaxation_and_ground_state": ["The learned potential PET-MAD, first guess at the structure, which DFT may not use (7 atoms): 13 s on 4 vCPUs (AMD EPYC).", "r²SCAN+rVV10 single point, 4 runs (7 atoms): from 8 s (5×5×5 k-mesh) to 14 s (250 k-points) on 4 vCPUs (AMD EPYC), summing to 46 s.", "r²SCAN+rVV10 relaxation (7 atoms, 96 k-points, 5 steps): 16 s on 4 vCPUs (AMD EPYC).", "r²SCAN+rVV10 single point with band energies, 2 runs (7 atoms, 128 k-points): 9 s (bands at 3 k-points) and 27 s (bands at 88 k-points) on 4 vCPUs (AMD EPYC).", "r²SCAN+rVV10+SOC single point with band energies (7 atoms, 5×5×5 k-mesh, bands at 11 k-points): 11 s on 16 vCPUs (AMD EPYC).", "Together these used 10 vCPU-minutes."]}}